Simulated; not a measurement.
{"formula": "Rb2(O2)2Cl", "space_group": "P4_2/mnm", "property": "band gap", "method": {"name": "HSE06, without phonons or spin–orbit coupling", "program": "The DFT code, with its own PAW data", "known_error": "We have no test on such magnets, and in our tests on 44 magnetic insulators of 3d metals HSE06 missed the measured gap by 0.7 eV on average."}, "notes": ["The remaining notes are on the crystal's structure and ground state.", "r²SCAN+rVV10 can give a metal moments that are too large, or that the real one lacks, and can choose the wrong order."], "caution": "The crystal's structure or ground state is in some doubt; see the notes after the results.", "values": {"band_gap_eV": 0.16, "gap_type": null, "least_direct_gap_eV": null, "sizes_of_the_largest_moments_within_atomic_spheres_μB": {"O": 0.52}}, "structure": {"cell": {"a": 7.89, "c": 5.104}, "sites": [["Rb", "4f", 0.2995, 0.2995, 0], ["Cl", "2a", 0, 0, 0], ["O", "8i", 0.0427, 0.5679, 0]], "relaxed_in": "r²SCAN+rVV10", "starting_structure": "a calculated one from the Alexandria database"}, "ground_state": {"method": "r²SCAN+rVV10", "program": "dft", "energy_above_hull_meV_per_atom": 53, "band_gap_eV": 0.0, "magnetic_order": "ferromagnetic", "kind_of_order_is_decided_in_this_method": false}, "notes_on_the_results": {"notes": ["By itself the majority spin has a gap of 6.43 eV, and the minority spin one of 0.16.", "The band edges were sought over the whole zone, but the least direct gap wasn't.", "HSE06's state is the lowest that the DFT code found in a search among other orbitals, spin states and valences, in the ground state's cell and magnetic order.", "It lies 0.5 meV per atom below the state that HSE06 reaches without a search, which has no gap.", "So the result hangs on a very small difference in energy.", "Its electrons have less symmetry than the structure, which wasn't relaxed in that state.", "A distortion would probably widen the gap.", "The DFT code warns that a still lower state of the electrons may exist.", "The search can miss a lower state, and doesn't try orders of the charges or orbitals that need a larger cell.", "The gap is from a k-mesh of 54 points, and is 15% narrower on one of 128.", "The remaining notes are on the crystal's structure and ground state.", "The magnetic order is undecided, since the lowest states are too close to rank with confidence.", "The crystal's O₂ or O₃ groups have unpaired electrons, which r²SCAN+rVV10 spreads into a band. The superoxides of K, Rb and Cs are really insulators (Kováčik et al., 2012, arXiv:1206.1423), and this crystal may well be one too."]}, "run_times": {"this_property": ["HSE06 single point (14 atoms, 54 k-points, spin-polarised): 35 s on 16 vCPUs (Intel Xeon).", "HSE06 search for a lower state of the electrons (14 atoms, 54 k-points, spin-polarised): 15 min on 16 vCPUs (Intel Xeon).", "HSE06 single point with a search for the band edges (14 atoms, 54 k-points, spin-polarised): 1.7 min on 16 vCPUs (Intel Xeon).", "HSE06 single point with a search for the band edges, on a denser k-mesh (14 atoms, 128 k-points, spin-polarised): 2.1 min on 16 vCPUs (Intel Xeon).", "Together these used 5.2 vCPU-hours."]}}